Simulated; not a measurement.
{"formula": "Y3ScO6", "space_group": "R-3", "property": "point defect", "of": {"defect": "O vacancy", "site": ["O", "18f", 0.0274, 0.2092, 0.4033]}, "method": {"name": "HSE06 supercell at one k-point, with the atoms relaxed from where r²SCAN left them after a search in PBEsol, and corrected for its size, with r²SCAN's changes of energy in a larger supercell of 180 atoms", "program": "VASP 6.6.1, with our DFT code for the band gap and the permittivities, and pydefect 0.10.1 for the correction", "known_error": "Seven anion vacancies' levels were 0.5 eV from measured ones on average; those tests had no larger supercell and no relaxation in the hybrid."}, "notes": ["An element's sites are numbered in the order in which the structure lists them.", "The remaining notes are on the crystal's structure and ground state.", "The gap in r²SCAN is typically 20 to 30% too narrow, by our tests."], "caution": "Some of these results are doubtful; see the notes after them.", "structure": {"cell": {"a": 9.444, "c": 10.956}, "sites": [["Y", "18f", 0.0412, 0.267, 0.2058], ["Sc", "3a", 0, 0, 0], ["Sc", "3b", 0, 0, 0.5], ["O", "18f", 0.0278, 0.1856, 0.8797], ["O", "18f", 0.0274, 0.2092, 0.4033]], "relaxed_in": "r²SCAN", "starting_structure": "a calculated one from the Materials Cloud three-dimensional crystals database, as copied in the data set Massive Atomic Diversity"}, "values": {"host_band_gap_eV": 6.19, "stable_charges": [2, 1, 0, -1, -2], "further_charges_may_be_stable": true, "transition_levels": [{"charges": "+2/+1", "above_valence_band_eV": 3.22, "below_conduction_band_eV": 2.97}, {"charges": "+1/0", "above_valence_band_eV": 4.23, "below_conduction_band_eV": 1.95}, {"charges": "0/-1", "above_valence_band_eV": 5.77, "below_conduction_band_eV": 0.42}, {"charges": "-1/-2", "above_valence_band_eV": 6.08, "below_conduction_band_eV": 0.11}], "capture_of_a_carrier": {"charge_before": 1, "captures": "hole", "zero_phonon_line_eV": 3.22, "relaxation_energy_eV": 1.06, "mean_phonon_energy_meV": 52, "huang_rhys_factor": 20.4, "classical_barrier_to_nonradiative_capture_eV": 1.11, "emission_peak_if_radiative_eV": 2.16, "emission_width_at_300_K_eV": 0.63}}, "ground_state": {"method": "r²SCAN", "program": "our DFT code", "energy_above_hull_meV_per_atom": 0, "magnetic_order": "none"}, "notes_on_the_results": {"notes": ["Charges from +2 to −4 were calculated, in a supercell of 80 atoms whose images lie 11.0 Å apart. There, at one mean-value k-point, away from Γ, VASP relaxed 36 defect structures with PBEsol, and then, with r²SCAN, the best at each charge that the defect held. A relaxation stops, often at its first step in the second functional, once it is predicted to gain under 4 meV more in the first or 8 meV in the second, and that gain is counted. One that runs out of steps may have up to 50 meV left. The size correction (after Kumagai and Oba) uses a static permittivity of 12.2 to 13.6 by axis. Each of two sites of O had its own search through the charges. The numbers here are for the site O2, on which the defect costs least in r²SCAN, to within 0.1 eV, in mid-gap.", "VASP then relaxed the perfect cell and seven of the defect's structures in HSE06, on the same lattice. The perfect cell's atoms moved by up to 0.01 Å, which gained 0.01 eV, and the defect's structures were given the same moves beforehand. The valence-band top is the perfect cell's highest level, moved by r²SCAN's step from its k-point to the true top. The gap of 6.19 eV is HSE06's by our DFT code on r²SCAN's structure, less the 0.03 eV by which relaxing narrowed it at the cell's k-point.", "The study in r²SCAN has these doubts. A charge more negative than −2 would be unusual for this defect, and isn't counted. Whether a charge more negative than −2 is stable isn't known, since that turns on an energy that this method can't give. The hybrid started only from its structures, so a level beside a charge of −3 isn't settled here either.", "With r²SCAN, VASP also relaxed the states that are stable or nearly so in a larger supercell, of 180 atoms whose images lie 14.5 Å apart, and corrected them likewise. That changed their energies by −0.06 eV at +2, −0.02 eV at +1, +0.01 eV at 0, +0.03 eV at −1, +0.06 eV at −2, +0.06 eV at −3 and +0.07 eV at −4. HSE06 wasn't run in that cell, and its energies at those charges are given the same changes.", "As the Fermi level rises through the gap, the defect's charge seems to go from +2 to +1, then 0, then −1, then −2, then −3. (+2/+1) lies 3.22 eV above the valence-band top and 2.97 eV below the conduction-band bottom. (+1/0) lies 4.23 eV above the valence-band top and 1.95 eV below the conduction-band bottom. (0/−1) lies 5.77 eV above the valence-band top and 0.42 eV below the conduction-band bottom. (−1/−2) lies 6.08 eV above the valence-band top and 0.11 eV below the conduction-band bottom. (−2/−3) isn't settled, and came out 6.13 eV above the valence-band top and 0.06 eV below the conduction-band bottom.", "Counting from the valence-band top, the study from r²SCAN's energies, in HSE06's gap of 6.22 eV on r²SCAN's structure, has (+2/+1) at 3.14 eV; (+1/0) at 4.23 eV; (0/−1) at 5.65 eV; (−1/−2) at 6.03 eV; (−2/−3) at 6.03 eV. Not all of that study's levels are settled.", "At a charge of +2, its nearest Sc (at first 2.14 Å away) moves about 0.25 Å outwards, and its 3 nearest Y (at first 2.22 to 2.34 Å away) move about 0.25 Å outwards. At a charge of +1, with one unpaired electron and 76% of the atoms' spin on three Y and one Sc, its nearest Sc (at first 2.14 Å away) moves about 0.15 Å outwards, and its 3 nearest Y (at first 2.22 to 2.34 Å away) move about 0.15 Å outwards. At a charge of 0, its nearest Sc (at first 2.14 Å away) moves about 0.05 Å outwards, and its 3 nearest Y (at first 2.22 to 2.34 Å away) move about 0.05 Å outwards. At a charge of −1, with one unpaired electron and 57% of the atoms' spin on one Sc and two Y, its nearest Sc (at first 2.14 Å away) moves about 0.05 Å inwards, and its 3 nearest Y (at first 2.22 to 2.34 Å away) move by under 0.05 Å on average. At a charge of −2, its nearest Sc (at first 2.14 Å away) moves about 0.1 Å inwards, and its 3 nearest Y (at first 2.22 to 2.34 Å away) move by under 0.05 Å on average.", "The defect's own relaxation in HSE06 gained 0.00 eV at +2, 0.03 eV at +1, 0.02 eV at 0, 0.01 eV at −1, 0.01 eV at −2, 0.01 eV at −3 and 0.02 eV at −4.", "At a charge of +1 the defect can capture a hole from the valence-band top, which frees 3.22 eV. The atoms then move, by 3.0 amu^½ Å in mass-weighted distance, and give 1.06 eV to phonons, so the emission peaks at 2.16 eV. Of that relaxation, 0.36 eV is the correction for the cell's size, mostly for the ions' polarisation beyond it. The motion and its forces are only those within the cell. By the forces that set off that motion, the phonons' mean energy is 52 meV, and so the Huang–Rhys factor is 20. That makes the band 0.55 eV wide at half its height in the cold, and 0.63 eV at 300 K. The two states' parabolas cross 1.1 eV up, which is the classical barrier to capture without light. Any error in HSE06's gap passes into these energies. Stiff modes rule the phonons' mean energy, so the Huang–Rhys factor is a lower bound. In our one test, HSE06 put the emission of C in GaN 0.6 eV too low.", "That near the conduction-band bottom, and at so high a charge, (−1/−2) and (−2/−3) may not lie in the gap at all, given the error of the correction for the cell's size. At a charge of −3 the defect has more electrons than its kind usually holds. The extra electrons may be trapped on the host's atoms beside it, and no run shows whether they would be lower if trapped far away.", "The levels on the other site are only for information, and are from r²SCAN's energies in the first supercell, counted from HSE06's valence-band top. On O1 it costs 0.08 eV more in mid-gap, and has (+2/+1) at 3.00 eV; (+1/0) at 4.22 eV; (0/−1) at 5.69 eV; (−1/−2) at 5.93 eV; (−2/−3) at 6.08 eV.", "In the study in r²SCAN, the last electron at a charge of −1 and −2 is bound hardly more deeply, if at all, than one that traps itself in the perfect crystal, which gains 0.56 eV with its self-interaction avoided. So it may belong or pass to the host, and those charges may not be stable. HSE06 often makes so wide a gap too narrow, by a few tenths of an eV or, in the widest, by over 2 eV, so levels may lie further from one edge or both than is given, and one just inside the true gap may be missed."]}, "run_times": {"this_property": ["Our DFT code, r²SCAN single point (20 atoms, 54 k-points): 10 s on 4 vCPUs (Intel Xeon 6975P-C).", "Our DFT code, HSE06 single point with band energies (20 atoms, 3×3×3 k-mesh, bands at 6 k-points): 87 s on 16 vCPUs (AMD EPYC).", "Our DFT code, r²SCAN single point with band energies (20 atoms, 81 k-points, bands at 4 k-points): 8 s on 4 vCPUs (AMD EPYC 9R45).", "Our DFT code, r²SCAN DFPT Γ-point phonons, permittivity and Born charges with their ground state (20 atoms, 54 k-points, further k-points of its own for the field's response): 1.7 min on 16 vCPUs (Intel Xeon).", "pydefect, finite-size charge corrections, 58 runs: 2 to 4 s each on 4 vCPUs (AMD EPYC), summing to 2.4 min.", "Its runs, timed or not, include those on the perfect crystal, and the semilocal search for the defect's structures."]}}